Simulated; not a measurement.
{"what": "The passage of one Ir atom through monolayer 1H-MoS₂ with two S vacancies, one in each face and as close as they can be, at 6% biaxial tension.", "series": ["Metals through monolayer 1H-MoS₂ with two S vacancies, one in each face and as close as they can be, at 6% biaxial tension (the metal changes)", "Ir through monolayer 1H-MoS₂ with two S vacancies, one in each face and as close as they can be, under biaxial tension (the strain changes)"], "method": "Plane-wave PAW DFT in our DFT code, with a smooth cutoff about 570 eV, Gaussian smearing of 0.01 eV, a dipole correction and a search for lower electronic states at each minimum and top. Structures, and every value that names no other method, are from r²SCAN+rVV10 on Γ alone, at its own lattice constant. The values of HSE06+rVV10, rev-vdW-DF2, RPBE are single points at those structures, and not their own minima or saddles. HSE06's rVV10 has our DFT code's own fitted damping. RPBE has no dispersion. Each value under energies includes the change that r²SCAN+rVV10 gave on a Γ-centred 3×3 k-mesh. The periodic cell is neutral, with one guest, and the sheet free-standing, with no substrate, metal film or field. Energies are static, with no zero-point or thermal terms, and with collinear spin and no spin–orbit coupling.", "search": "The learned potential PET-MAD-S 1.6 proposed the structures: it dropped the atom on up to ten spots of each face (or of one, where they're alike) and put it at 16 random places in the sheet, all within 2.5 Å of the defect's middle, and relaxed 1 way through, of which 1 had its minima relaxed in DFT. The minima and tops given here were then relaxed in r²SCAN+rVV10, with every atom free and the cell fixed, the tops by a climbing elastic band. The atom was also dropped into the widest channel in r²SCAN+rVV10 itself. The path is the lowest over all those hops, which may be joined through copies by symmetry. Hops that looked far lower than the highest weren't climbed. No path was tried on which the atom stays behind in place of one of the sheet's, so a lower route may exist.", "lab_check": "The barriers are unchecked, as we found no measured one for a metal's passage through a known opening. Against related measurements, mostly on supported sheets or bulk crystals, r²SCAN+rVV10 missed two of our marks. Taking a top under the free atom's energy plus 0.3 eV as passable, it gave 4 of 5 reported outcomes (3 of them inferred with DFT's help), but not the only one that was blocked, Au at bilayer silica. For K on graphene it gave a binding 46% (0.46 eV) stronger, and a height just over 7% lower, than those on graphite, against marks of 25% and 7%. It met our marks on 6 bond lengths in graphene's holes (1.2% off on average; 4 are EXAFS fits of N-doped carbon powders) and on adatoms' sites and magnetism (5 of 6 right, but not Co's site).", "known_errors": "The search can miss a lower path or minimum. A second one, with other random starts and twice the effort, moved 5 of 58 random cases' barriers by over 0.1 eV: one down by 0.4 eV (53%), and four up by 8 to 14%. Another learned potential led DFT to a barrier over 0.1 eV lower in 2 of 27 (by 4 to 5%), and to such a deeper minimum in 1 of 28 (by 7% of its binding). Cells about twice as large moved 10 barriers by 0.05 eV on average (1.5% of their mean, but 45% of the smallest), and their binding energies by up to 7%, though the cases that depend most on the k-mesh weren't among them. In 4 cases VASP, on the same structures, differed by up to 0.02 eV in the barrier (at most 8%) and up to 0.13 eV in the binding energy (29% of that one).", "definitions": "A minimum counts if the guest has pulled none of the sheet's atoms from its place and lies within 3.3 Å of the defect's axis, or else only where no other was found. A landing is the lowest such one that an atom dropped from that side relaxed into, which can lie within the sheet, or at which the proposed paths stopped at over 2.1 Å from the middle on that side, if the way from there has the same top. A barrier is the path's top over that landing, so it leaves out the energy to get away again afterwards. The binding energy is the free atom's and the empty sheet's, less that of the deepest minimum that counts, which needn't lie on the path. A height is over the sheet's middle plane, as that lies about the atom. The solid metal is fcc Ir.", "empty_sheet": {"cell": "Mo27S52", "unstrained_lattice_constant_A": 3.172, "faces_are_alike": true, "widest_straight_channel_radius_to_the_nuclei_A": 1.88, "cell_moment_muB": {"r²SCAN+rVV10": 0.0, "HSE06+rVV10": 0.0, "rev-vdW-DF2": 0.0, "RPBE": 0.0}, "highest_filled_and_lowest_empty_level_from_the_upper_vacuum_eV": {"r²SCAN+rVV10": [-5.77, -5.45], "HSE06+rVV10": [-6.1, -5.48]}, "about": "This is the lowest form that was found from starts near the plain cut. One whose atoms have hopped to other sites could be lower.", "largest_move_as_the_opening_relaxed_A": 0.12}, "free_atom_moment_muB": {"r²SCAN+rVV10": 3.0, "HSE06+rVV10": 3.0, "rev-vdW-DF2": 3.0, "RPBE": 3.0}, "outcome": "In r²SCAN+rVV10 the cell's moment is 1 μB at the upper landing and 3 at the top, so the barrier assumes that the spin changes freely on the way.", "energies": {"barrier_from_above_eV": {"r²SCAN+rVV10": 0.35, "HSE06+rVV10": 0.31, "rev-vdW-DF2": 0.27, "RPBE": 0.41}, "binding_energy_eV": {"r²SCAN+rVV10": 8.3, "HSE06+rVV10": 8.51, "rev-vdW-DF2": 8.16, "RPBE": 6.76}, "top_over_the_free_atom_eV": {"r²SCAN+rVV10": -7.95, "HSE06+rVV10": -8.2, "rev-vdW-DF2": -7.89, "RPBE": -6.35}, "deepest_minimum_over_the_solid_metal_eV": {"r²SCAN+rVV10": -0.72}, "top_over_the_solid_metal_eV": {"r²SCAN+rVV10": -0.37}}, "agreement": {"barrier_from_above": "The 4 functionals span 0.14 eV (40% of r²SCAN+rVV10's value), and agree on the sign.", "binding_energy": "The 4 functionals span 1.75 eV (21% of r²SCAN+rVV10's value), and agree on the sign.", "top_over_the_free_atom": "The 4 functionals span 1.85 eV (23% of r²SCAN+rVV10's value), and agree on the sign."}, "rates": {"about": "log₁₀ of the passages a second of an atom at the upper landing, by Arrhenius's law with an assumed, and not calculated, attempt frequency of 10¹³ per second. It leaves out getting away on the far side, and the atom's leaving by easier ways.", "at_100_C": {"r²SCAN+rVV10": 8.3, "HSE06+rVV10": 8.8, "rev-vdW-DF2": 9.4, "RPBE": 7.5, "spread_in_decades": 1.9}, "at_400_C": {"r²SCAN+rVV10": 10.4, "HSE06+rVV10": 10.7, "rev-vdW-DF2": 11.0, "RPBE": 9.9, "spread_in_decades": 1.0}}, "landing_from_above": {"height_A": 0.58, "nearest_neighbours_A": {"Mo": [2.38, 2.38, 2.39]}, "guest_hirshfeld_moment_muB": 0.06, "guest_bader_charge_e": -0.72, "largest_move_of_a_sheet_atom_A": 0.49, "cell_moment_muB": {"r²SCAN+rVV10": 1.0, "HSE06+rVV10": 1.0, "rev-vdW-DF2": 1.0, "RPBE": 1.0}, "highest_filled_and_lowest_empty_level_from_the_upper_vacuum_eV": {"r²SCAN+rVV10": [-5.82, -5.5], "HSE06+rVV10": [-6.13, -5.42]}}, "top_of_the_path": {"height_A": -0.0, "nearest_neighbours_A": {"Mo": [2.37, 2.37, 2.37]}, "guest_hirshfeld_moment_muB": 0.04, "guest_bader_charge_e": -0.76, "largest_move_of_a_sheet_atom_A": 0.56, "cell_moment_muB": {"r²SCAN+rVV10": 3.0, "HSE06+rVV10": 3.0, "rev-vdW-DF2": 1.0, "RPBE": 1.0}, "highest_filled_and_lowest_empty_level_from_the_upper_vacuum_eV": {"r²SCAN+rVV10": [-5.82, -5.72], "HSE06+rVV10": [-6.16, -5.85]}, "energy_of_bending_the_sheet_alone_eV": 0.61}, "path": {"about": "From above to below, in r²SCAN+rVV10, without the finer mesh. Energies count from the landing from above, and the images' include the smearing's entropy.", "steps": [{"minimum_eV": 0.0, "height_A": 0.58, "nearest_neighbours_A": {"Mo": [2.38, 2.38, 2.39]}}, {"hop": "climbed", "top_eV": 0.37, "images_height_A": [0.58, 0.58, 0.37, -0.0, -0.58], "images_eV": [0.0, 0.0, 0.09, 0.38, 0.0], "images_cell_moment_muB": [1.0, 1.0, 1.0, 1.0, 1.0]}, {"minimum_eV": 0.0, "height_A": -0.58, "nearest_neighbours_A": {"Mo": [2.38, 2.38, 2.39]}}], "crosses_this_far_from_the_axis_A": 0.1}, "structures": {"about": "Cartesian positions in Å, from r²SCAN+rVV10, of the guest and of 24 of the sheet's atoms about its way.", "cell": [[15.132, 8.737, 0.0], [-15.132, 8.737, 0.0], [0.0, 0.0, 17.0]], "empty": ["Mo 3.30 -1.90 0.00", "Mo 1.60 0.91 0.00", "S 3.27 0.02 1.50", "S 3.27 0.02 -1.50", "Mo 5.02 0.98 0.00", "Mo -1.61 0.93 0.00", "Mo -3.36 3.86 0.00", "S -1.65 2.82 1.50", "S -1.65 2.82 -1.50", "Mo 0.00 3.81 0.00", "S 1.65 2.81 1.50", "S 1.65 2.81 -1.50", "Mo 3.35 3.85 0.00", "Mo -1.66 -4.83 0.00", "Mo -3.30 -1.90 0.00", "S -1.61 -2.84 1.50", "S -1.61 -2.84 -1.50", "Mo 1.66 -4.83 0.00", "Mo 0.01 -1.84 0.00", "S 1.62 -2.84 1.50", "S 1.62 -2.84 -1.50", "Mo -5.02 0.98 0.00", "S -3.27 0.02 1.50", "S -3.27 0.02 -1.50"], "landing_from_above": ["Ir 0.00 0.04 0.57", "Mo 3.38 -1.95 0.02", "Mo 2.04 1.12 -0.03", "S 3.50 0.02 1.52", "S 3.50 -0.01 -1.54", "Mo 5.16 0.97 -0.01", "Mo -2.04 1.12 -0.03", "Mo -3.42 3.96 -0.01", "S -1.74 2.99 1.50", "S -1.73 3.01 -1.51", "Mo 0.00 3.93 0.01", "S 1.75 2.99 1.50", "S 1.73 3.01 -1.51", "Mo 3.42 3.96 -0.01", "Mo -1.72 -4.94 -0.01", "Mo -3.38 -1.95 0.02", "S -1.71 -3.01 1.52", "S -1.73 -3.00 -1.52", "Mo 1.72 -4.94 -0.01", "Mo 0.00 -2.28 -0.02", "S 1.70 -3.01 1.52", "S 1.73 -3.00 -1.52", "Mo -5.16 0.97 -0.01", "S -3.50 0.02 1.52", "S -3.50 -0.01 -1.54"], "top_of_the_path": ["Ir 0.00 0.05 0.00", "Mo 3.39 -1.96 0.00", "Mo 2.10 1.15 0.00", "S 3.53 -0.01 1.53", "S 3.53 -0.01 -1.53", "Mo 5.18 0.95 0.00", "Mo -2.10 1.14 0.00", "Mo -3.41 3.98 0.00", "S -1.74 3.02 1.50", "S -1.74 3.02 -1.50", "Mo 0.00 3.94 0.00", "S 1.74 3.02 1.50", "S 1.74 3.02 -1.50", "Mo 3.41 3.98 0.00", "Mo -1.74 -4.94 0.00", "Mo -3.39 -1.96 0.00", "S -1.73 -3.01 1.52", "S -1.73 -3.01 -1.52", "Mo 1.74 -4.94 0.00", "Mo 0.00 -2.32 0.00", "S 1.73 -3.01 1.51", "S 1.73 -3.01 -1.52", "Mo -5.18 0.95 0.00", "S -3.53 -0.01 1.53", "S -3.53 -0.01 -1.53"]}, "run_times": ["relaxation with r²SCAN+rVV10 in our DFT code (3 atoms): 6 s on 8 vCPUs (AMD EPYC).", "starting structures, relaxed by the learned potential PET-MAD-S 1.6 (79 atoms): 60 s on 4 vCPUs (AMD EPYC).", "r²SCAN+rVV10 relaxations in our DFT code, with searches for lower electronic states, 18 runs (79 to 80 atoms): 336 to 1,759 s each on 16 vCPUs (AMD EPYC).", "a search for resting places and paths, by the learned potential PET-MAD-S 1.6 (80 atoms): 97 s on 8 vCPUs (AMD EPYC).", "r²SCAN+rVV10 climbing elastic band in our DFT code, with a search for lower electronic states at its top (80 atoms): 2,240 s on 16 vCPUs (AMD EPYC).", "single points in our DFT code, with searches for lower electronic states, by r²SCAN+rVV10, rev-vdW-DF2, RPBE, 4 runs (1 to 80 atoms): 139 to 2,322 s each on 16 vCPUs (AMD EPYC, Intel Xeon).", "HSE06+rVV10 single point in our DFT code, started from r²SCAN+rVV10's, with searches for lower electronic states, 4 runs (1 to 80 atoms): 32 to 168 s each on one H200.", "single points in our DFT code, with searches for lower electronic states, by r²SCAN+rVV10 (79 atoms): 466 s on 16 vCPUs (AMD EPYC).", "r²SCAN+rVV10 relaxation of the solid metal in our DFT code (1 atoms): 9 s on 8 vCPUs (AMD EPYC)."]}